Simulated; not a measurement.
{"formula": "Gd6H2C3O", "space_group": "C2/m", "property": "electric field gradients and quadrupole couplings", "method": {"name": "r²SCAN", "program": "dft", "known_error": "In our tests on 74 crystals, none a known magnet or with a U, 83 quadrupole couplings lay typically 10% from the measured ones, but small ones can be far off, and in four salts with nearly degenerate d orbitals Fe's Mössbauer splittings were mostly 1.6 to 3 times too large."}, "notes": ["The gradients are for atoms at rest. Vzz is the tensor's principal value of largest size. A coupling is the size of eQVzz/h, for the isotope's tabulated quadrupole moment Q (Stone, IAEA, INDC(NDS)-0833, 2021). A site's number counts its element's sites in the structure's order.", "Spin–orbit coupling is left out, which can move the gradients at and beside Gd. In our tests it moved some heavy elements' by next to nothing, and Bi's in Bi₂Se₃ by over half.", "The gradient at Gd1, Gd2 and Gd3 is less sure than the known error says: in our tests on three metals, Gd's was 0.4 to 1.6 times the measured one.", "The gradients are those of the magnetic state, whose order, uneven filling of the orbitals or slight distortion can give a site a gradient or an asymmetry that the structure's symmetry forbids. Where it makes a site's atoms differ, the largest is given. An NQR line leaves out the hyperfine field of that order, which would split it.", "Our tests had no ²H. Where water or a CH₃, NH₃ or NH₄ group turns, a measured coupling is an average, and can be far smaller.", "The remaining notes are on the crystal's structure and ground state.", "r²SCAN can choose the wrong magnetic order in a metal."], "caution": "Some of these results are doubtful; see the notes after them.", "structure": {"cell": {"a": 15.512, "b": 3.624, "c": 7.181, "beta": 102.21}, "sites": [["Gd", "4i", 0.1638, 0, 0.0959], ["Gd", "4i", 0.1665, 0, 0.5679], ["Gd", "4i", 0.4955, 0, 0.7511], ["H", "4i", 0.3366, 0, 0.1765], ["C", "2a", 0, 0, 0], ["C", "4i", 0.3341, 0, 0.6662], ["O", "2c", 0, 0, 0.5]], "relaxed_in": "r²SCAN", "starting_structure": "a guess, made by putting other elements into another crystal's structure, and relaxing or resizing it with learned potentials"}, "values": {"sites": {"Gd1": {"Vzz_1e21_V_per_m2": 6.68, "asymmetry": 0.02, "isotope": "155Gd", "quadrupole_coupling_size_MHz": 205, "highest_NQR_line_MHz": 103}, "Gd2": {"Vzz_1e21_V_per_m2": -9.92, "asymmetry": 0.99, "isotope": "155Gd", "quadrupole_coupling_size_MHz": 305, "highest_NQR_line_MHz": 175}, "Gd3": {"Vzz_1e21_V_per_m2": 9.22, "asymmetry": 0.33, "isotope": "155Gd", "quadrupole_coupling_size_MHz": 283, "highest_NQR_line_MHz": 144}, "H": {"Vzz_1e21_V_per_m2": -0.05, "asymmetry": 0.86, "isotope": "2H", "quadrupole_coupling_size_MHz": 0.0037, "highest_NQR_line_MHz": 0.0036}, "C1": {"Vzz_1e21_V_per_m2": 0.66, "asymmetry": 0.41}, "C2": {"Vzz_1e21_V_per_m2": 0.57, "asymmetry": 0.09}, "O": {"Vzz_1e21_V_per_m2": -1.12, "asymmetry": 0.17, "Vzz_axis": "at 43° to its shortest bond (to Gd)", "isotope": "17O", "quadrupole_coupling_size_MHz": 0.693, "highest_NQR_line_MHz": 0.207}}}, "ground_state": {"method": "r²SCAN", "program": "dft", "energy_above_hull_meV_per_atom": 9, "magnetic_order": "ferromagnetic"}, "notes_on_the_results": {"notes": ["By Löwdin's projections, O's p orbital along the axis of Vzz holds 1.66 electrons, and the two across it 1.65 each on average. These counts move charge from anions to cations, so they compare only between sites with like neighbours, and to about 0.03 electron. In our tests an imbalance of under 0.2 electron followed the gradient poorly.", "At Gd1, Gd2, Gd3, H, C1 and C2, a coarser mesh of k-points may change the gradient by up to a quarter, or by 0.04 × 10²¹ V/m² where it is small.", "Where the asymmetry is near 1, Vzz's sign and axis say little."]}, "run_times": {"this_property": ["r²SCAN single point with electric field gradients, 2 runs (12 atoms, spin-polarised): 72 s (972 k-points) and 80 s (540 k-points) on 16 vCPUs.", "r²SCAN single point (12 atoms, 540 k-points, spin-polarised): 45 s on 16 vCPUs (AMD EPYC).", "Together these used 53 vCPU-minutes."]}}